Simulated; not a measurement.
{"formula": "V9O17", "space_group": "P1", "property": "Bader charges", "method": {"name": "r²SCAN+U (U = 1 eV on V), with Bader's analysis of the density", "program": "our DFT code", "known_error": "In our tests on over 100 crystals, our DFT code's and VASP's mean charges of an element differed by 0.01 e in the median, and by about 0.3 e at most, in perchlorates, where our DFT code's match a calculation with all the electrons."}, "notes": ["Sites are numbered by element in the order of the structure's list, and are given only where an element's atoms differ by 0.05 e or more.", "A Bader charge is not an oxidation state: in a salt it's usually smaller, and in an alloy it also counts how the atoms share the space.", "Our own script averages the atoms' charges, and gives any maximum of the density on a bond between two like atoms of a non-metal or metalloid to those atoms.", "The remaining notes are on the crystal's structure and ground state.", "In our tests on oxides, the gap in r²SCAN with a U missed measured ones by 0.5 eV on average, and was about as often too wide as too narrow.", "r²SCAN+U can choose the wrong magnetic order, or give one to a crystal that really has none."], "structure": {"cell": {"a": 5.459, "b": 6.96, "c": 14.544, "alpha": 96.26, "beta": 90.55, "gamma": 108.09}, "sites": [["V", "1a", 0, 0, 0], ["V", "1a", -0.0051, 0.496, 0.9968], ["V", "1a", 0.0992, 0.4933, 0.5642], ["V", "1a", 0.097, 1.0024, 0.57], ["V", "1a", 0.1383, 0.4011, 0.7694], ["V", "1a", 0.138, 0.9065, 0.7733], ["V", "1a", 0.241, 0.8793, 0.3444], ["V", "1a", 0.2491, 0.3836, 0.3387], ["V", "1a", 0.4127, 0.2847, 0.1187], ["V", "1a", 0.4116, 0.7871, 0.117], ["V", "1a", 0.5343, 0.7891, 0.6842], ["V", "1a", 0.5437, 0.2908, 0.689], ["V", "1a", 0.5851, 0.2034, 0.892], ["V", "1a", 0.5773, 0.7036, 0.8894], ["V", "1a", 0.6744, 0.1888, 0.4502], ["V", "1a", 0.6746, 0.6904, 0.4526], ["V", "1a", 0.8264, 0.0689, 0.2238], ["V", "1a", 0.8307, 0.5764, 0.2256], ["O", "1a", 0.0271, 0.8491, 0.4529], ["O", "1a", 0.0563, 0.6241, 0.1218], ["O", "1a", 0.1023, 0.2688, 0.0332], ["O", "1a", 0.1306, 0.5894, 0.3111], ["O", "1a", 0.1314, 0.1285, 0.7075], ["O", "1a", 0.1833, 0.2448, 0.2192], ["O", "1a", 0.1851, 0.7773, 0.6291], ["O", "1a", 0.2193, 0.0421, 0.8883], ["O", "1a", 0.2903, 0.7049, 0.7974], ["O", "1a", 0.2939, 0.0028, 0.0749], ["O", "1a", 0.3058, 0.5227, 0.4747], ["O", "1a", 0.3699, 0.1734, 0.3821], ["O", "1a", 0.3701, 0.4893, 0.6572], ["O", "1a", 0.3623, 0.6509, 0.9795], ["O", "1a", 0.4448, 0.1449, 0.5689], ["O", "1a", 0.4625, 0.9037, 0.2352], ["O", "1a", 0.4859, 0.4058, 0.8216], ["O", "1a", 0.5183, 0.5613, 0.145], ["O", "1a", 0.5425, 0.89, 0.4242], ["O", "1a", 0.5402, 0.0542, 0.7497], ["O", "1a", 0.6051, 0.5483, 0.334], ["O", "1a", 0.6201, 0.3277, 0.0051], ["O", "1a", 0.7002, 0.9877, 0.9235], ["O", "1a", 0.7042, 0.2833, 0.1923], ["O", "1a", 0.7218, 0.8243, 0.5898], ["O", "1a", 0.7677, 0.9404, 0.1012], ["O", "1a", 0.7843, 0.4759, 0.4994], ["O", "1a", 0.7878, 0.7787, 0.7729], ["O", "1a", 0.8649, 0.4129, 0.6815], ["O", "1a", 0.8829, 0.2129, 0.3575], ["O", "1a", 0.8862, 0.7141, 0.9543], ["O", "1a", 0.9352, 0.3548, 0.8678], ["O", "1a", 0.9636, 0.1975, 0.5386], ["O", "1a", 0.9532, 0.8742, 0.2676]], "relaxed_in": "r²SCAN+U (U = 1 eV on V)", "starting_structure": "a calculated one from the Materials Project"}, "values": {"mean_charges_e": {"V": 2.16, "O": -1.15}, "charges_of_unlike_sites_e": {"V1": 2.25, "V2": 2.06, "V3": 2.19, "V4": 2.18, "V5": 2.01, "V6": 2.15, "V7": 2.14, "V8": 2.19, "V9": 2.21, "V10": 2.22, "V11": 2.18, "V12": 2.16, "V13": 2.17, "V14": 2.18, "V15": 2.21, "V16": 2.2, "V17": 2.18, "V18": 2.06, "O1": -1.13, "O2": -1.16, "O3": -1.11, "O4": -1.13, "O5": -1.23, "O6": -1.12, "O7": -1.24, "O8": -1.12, "O9": -1.23, "O10": -1.14, "O11": -1.08, "O12": -1.16, "O13": -1.22, "O14": -1.11, "O15": -1.13, "O16": -1.1, "O17": -1.25, "O18": -1.12, "O19": -1.13, "O20": -1.22, "O21": -1.13, "O22": -1.1, "O23": -1.13, "O24": -1.15, "O25": -1.09, "O26": -1.12, "O27": -1.15, "O28": -1.15, "O29": -1.09, "O30": -1.1, "O31": -1.16, "O32": -1.16, "O33": -1.12, "O34": -1.15}, "mean_basin_volumes_Å3": {"V": 7.1, "O": 11.6}}, "ground_state": {"method": "r²SCAN+U", "program": "our DFT code", "energy_above_hull_meV_per_atom": 9, "magnetic_order": "ferromagnetic"}, "run_times": {"this_property": ["Our DFT code, r²SCAN+U single point with Bader charges (52 atoms, 192 k-points, spin-polarised): 13 min on 32 vCPUs (AMD EPYC)."]}}